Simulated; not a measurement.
{"formula": "In3AsSe6", "space_group": "P-1", "property": "doping limits", "method": {"name": "r²SCAN+rVV10 supercells of the charged native defects, at one k-point, corrected for their size, and set against HSE06's band edges", "program": "VASP 6.6.1, with our DFT code for the band edges and the permittivity, and pydefect 0.10.1 for the correction", "known_error": "Where two crystals' limits differed by 0.75 eV or more, the one with the lower value had reached the higher measured carrier density in 26 of 26 p-type pairs, mostly against three oxides, and 36 of 47 n-type ones, and in wide gaps the limits can be too hopeful by 0.7 eV or more."}, "notes": ["A limit is the Fermi level at which the first of these native defects costs nothing, and says nothing of whether a dopant dissolves or is shallow."], "caution": "The crystal's structure or ground state is in some doubt; see the notes after the results.", "values": {"host_band_gap_eV": 1.41, "p_type_limit_above_valence_band_eV": null, "n_type_limit_below_conduction_band_eV": 0.23, "growth_for_these_limits": "the best for each doping"}, "structure": {"cell": {"a": 4.043, "b": 11.41, "c": 12.851, "alpha": 108.5, "beta": 92.4, "gamma": 102.27}, "sites": [["In", "2i", 0.0411, 0.1721, 0.1185], ["In", "2i", 0.2369, 0.6769, 0.2775], ["In", "2i", 0.347, 0.6409, 0.6429], ["As", "2i", 0.1261, 0.0899, 0.7663], ["Se", "2i", 0.0459, 0.192, 0.3383], ["Se", "2i", 0.2651, 0.5461, 0.4054], ["Se", "2i", 0.2572, 0.9506, 0.0939], ["Se", "2i", 0.2898, 0.3358, 0.8579], ["Se", "2i", 0.2704, 0.9144, 0.3806], ["Se", "2i", 0.3694, 0.6657, 0.8599]], "relaxed_in": "r²SCAN+rVV10", "starting_structure": "a calculated one from the Alexandria database"}, "ground_state": {"method": "r²SCAN+rVV10", "program": "our DFT code", "energy_above_hull_meV_per_atom": 35, "magnetic_order": "none"}, "notes_on_the_results": {"notes": ["The limits are from vacancies of In, As and Se; the vacancy of a whole AsSe₃ ion; interstitial In, As and Se; the antisites Se on As, Se on In, As on In, In on Se, As on Se and In on As. Of the sites of Se, only three were calculated. Net charges are in brackets, with any spin. With its electrons paired, each is taken at its usual charges, or, if it has none, at growing charges of both signs, up to one that is too great for it, and beyond 4 only as far as its ions' full charges lead. Unpaired electrons are tried where one of those states has a level for them. A listed state needn't be the defect's stable one anywhere in the gap, and at a high charge may include carriers that the host traps beside it. No molecular ion was calculated as an interstitial. The supercell has 60 atoms, and its images lie 12.1 Å apart. There, at one mean-value k-point, away from Γ, VASP relaxed 80 defect structures with PBEsol, and then, with r²SCAN+rVV10, each defect's best at each charge that it held. A relaxation stops, often at its first step in the second functional, once it is predicted to gain under 4 meV more in the first or 8 meV in the second, and that gain is counted. One that runs out of steps may have up to 50 meV left. The size correction (after Kumagai and Oba) uses a static permittivity of 13.2 to 18.9 by axis.", "Aligned by the mean electrostatic potential, HSE06's valence-band top lies 0.20 eV below r²SCAN+rVV10's, and its conduction-band bottom 0.18 eV above r²SCAN+rVV10's, whose gap is 1.04 eV with the supercell's settings. The chemical potentials are bounded by the crystal's competing phases, calculated in our DFT code with r²SCAN+rVV10 at 0 K. Any lower form of its own formula is ignored. These energies put the crystal 35 meV per atom above its competing phases of other formulas, so it is taken as level with them, which narrows the chemical potentials' range or fixes them.", "p-type limit: not settled, since the whole cell rearranged around In on Se (5+), which might pin first. The structures that did settle put it at 0.06 eV or more, counted from the valence-band top into the gap. With the Fermi level at that value, interstitial In (3+) costs nothing. This is with chemical potentials, counted from the elements at 0 K, of −1.69 eV for In, −0.34 eV for As and 0.00 eV for Se, in equilibrium with elemental Se, solid As₂Se₃ from the Materials Project and solid In₂Se₃ (structure by analogy). The limit depends on how stable solid In₂Se₃ really is, for which only a predicted structure was used.", "In that growth, with the Fermi level at the valence-band top, the formation energies, in the order in which the donors would pin it, are −0.17 eV for interstitial In (3+), −0.01 eV for interstitial As (3+), 0.01 eV for the Se vacancy (2+), 0.14 eV for Se on As (+), 0.72 eV for interstitial As (5+), 0.79 eV for interstitial As (2+, spin 1/2), 0.42 eV for Se on In (+), 0.98 eV for interstitial In (2+, spin 1/2), 1.51 eV for In on Se (3+), 1.99 eV for the AsSe₃ vacancy (3+), 1.72 eV for In on Se (2+, spin 1/2), 1.13 eV for interstitial In (+), 2.46 eV for the AsSe₃ vacancy (2+, spin 1/2) and 1.98 eV for In on Se (+). Where a defect costs more at a greater charge, by these energies it never takes that charge with the Fermi level in the gap. Interstitial In (3+) has 4 Se at 2.55 to 2.66 Å.", "n-type limit: 0.23 eV, counted from the conduction-band bottom into the gap. With the Fermi level there, the In vacancy (3−) costs nothing. By HSE06's edges that is too near the edge to tell whether n-type doping is hindered. This is with chemical potentials, counted from the elements at 0 K, of −1.34 eV for In, 0.00 eV for As and −0.23 eV for Se, in equilibrium with elemental As, solid As₂Se₃ from the Materials Project and solid In₂Se₃ (structure by analogy). The limit depends on how stable solid In₂Se₃ really is, for which only a predicted structure was used.", "In that growth, with the Fermi level at the conduction-band bottom, the formation energies, in the order in which the acceptors would pin it, are −0.68 eV for the In vacancy (3−), −0.30 eV for the As vacancy (3−), 0.05 eV for As on Se (−), 0.37 eV for the As vacancy (2−, spin 1/2), 0.51 eV for In on As (2−), 1.04 eV for the Se vacancy (2−), 1.55 eV for interstitial Se (2−), 2.53 eV for In on Se (3−), 2.56 eV for In on Se (2−, spin 1/2), 1.30 eV for the Se vacancy (−, spin 1/2) and 2.48 eV for In on Se (−). Where a defect costs more at a greater charge, by these energies it never takes that charge with the Fermi level in the gap. Around the In vacancy (3−), its 4 nearest Se (at first 2.56 to 2.64 Å away) move about 0.1 Å inwards.", "Interstitial As (4+), Se on In (3+), Se on In (2+), As on In (2+), As on In (+) and the In vacancy (2−) are left out, since each doesn't hold that charge here, and takes electrons from the valence band or from distant atoms. Interstitial Se (−) and In on As (−) are left out, since each doesn't hold that charge here, and gives electrons to the conduction band or to distant atoms. Whether a defect holds a charge was tested only in PBEsol or r²SCAN, so a state that is left out might be held with the Fermi level between r²SCAN's band edge and HSE06's. A hole or an electron in a wide orbital that is made of a band's own states is taken to move with that band's edge from r²SCAN to HSE06. The formation energies above include that change, which is 0.18 eV for interstitial In (2+, spin 1/2) and 0.36 eV for In on As (2−).", "The remaining notes are on the crystal's structure and ground state.", "The crystal's relaxation moved far from the starting structure.", "The crystal's strongest bonds, judged by their lengths, formed layers before its relaxation, and now form a three-dimensional network.", "At its size, the gap in r²SCAN+rVV10 is typically 20 to 40% too narrow, by our tests, and can be under half the real one."]}, "run_times": {"this_property": ["Our DFT code, r²SCAN single point, 2 runs (20 atoms): 23 s (20 k-points) and 40 s (90 k-points) on 4 vCPUs.", "Our DFT code, r²SCAN single point with band energies, 3 runs (20 atoms, 20 k-points): from 16 s (bands at 30 k-points) to 25 s (bands at 75 k-points) on 16 vCPUs, summing to 66 s.", "Our DFT code, r²SCAN single point with band energies, 2 runs (20 atoms): 33 s (48 k-points, bands at 4 k-points) and 1.9 min (20 k-points, bands at 61 k-points) on 4 vCPUs.", "Our DFT code, HSE06 single point with band energies (20 atoms, 24 k-points, bands at 6 k-points): 3.7 min on 32 vCPUs (AMD EPYC).", "Our DFT code, r²SCAN DFPT Γ-point phonons, permittivity and Born charges with their ground state (20 atoms, 32 k-points, further k-points of its own for the field's response): 5.3 min on 16 vCPUs (Intel Xeon).", "pydefect, finite-size charge corrections, 105 runs: 2 to 4 s each on 4 vCPUs, summing to 4.1 min.", "Its runs, timed or not, include those on the perfect crystal, and any on an element, but not those behind its hull of competing phases."]}}